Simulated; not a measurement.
{"material": "amorphous Sb₃₀Te₇₀", "family": "infrared chalcogenide glasses", "design": {"base": "Te", "second": "Sb", "second_percent": 30, "third": null, "third_percent": 0, "fourth": null, "fourth_percent": 0}, "nominal_atomic_percent": {"Sb": 30.0, "Te": 70.0}, "method": "One cell of this glass, which learned potentials quenched from the melt and DFT then relaxed. One cell's values scatter about the glass's. The melts were cooled under a load, which was chosen to bring six trial glasses near their measured densities. So fast a quench leaves more disorder than a real glass has, and the composition may really crystallise or unmix. The cells were relaxed in r²SCAN+rVV10 at one k-point, without spin, first by VASP and then more tightly by our DFT code, which moved this cell's atoms by up to 0.22 Å. The density, the neighbours, the spectrum and HSE06's levels are our DFT code's, of the cells as it left them. The moduli, the formation energy and any dielectric constant are VASP's, of the cells as VASP had left them. A cell counts as relaxed if no force is over 0.15 eV/Å. A learned potential proposes how the ions follow a strain or a field, and directions in which it slides are pinned. That can leave one cell's modulus a fifth too high. The moduli are Voigt's averages, an upper bound. Neighbours are counted within 0.4 Å of the sum of their covalent radii but not across four-membered rings, and their means are over the atoms. The mean bond length averages each kind of bond's median. The formation energy is from the elements' crystals and molecules, whose runs had their own cutoff and k-meshes, with no correction. The electrons' responses are plain r²SCAN's. The spectrum is our DFT code's, of independent electrons on a 2×2×2 mesh, with the empty bands raised by HSE06's shift. Tauc's line is fitted where α is 100,000 to 400,000 per cm. The index is at 1550 nm, from that spectrum alone. The index leaves out the defects' absorption, below the Tauc gap or under 0.25 eV in r²SCAN. From that cut up to the foot of the range of Tauc's fit, or to 0.2 eV above the cut if that is higher, ε₂ is capped by a curve of Tauc's form, (1 − cut/E)², which is scaled to meet the spectrum there, so that ε₂ falls to zero with no step. That shape is a choice. The cut, and the share of ε₂ that the cap keeps, are the whole glass's. A nearly gapless cell's index can be a fifth from the others'. In plain r²SCAN this cell's gap is 0.64 eV at Γ, but 0.41 eV on the spectrum's mesh, so a gap at Γ overstates its band gap.", "check_against_measurements": {"summary": "Against measurements on chalcogenide films and glasses, this method's mean error, and its root-mean-square error in a change, were: density 3% low and 4% (32 cases, and 1 with no value); Young's modulus 14% low and 20% (32 cases); index 7% high and 11% (18 cases); dielectric constant κ 4% high and 24% (8 cases, and 2 with no value); Tauc gap 22% low and 29% (27 cases). Over amorphous materials of all sorts, they were 1% high and 2% for 50 bond lengths, and 1% high and 13% for 53 coordination numbers. Between like materials the Tauc gap did no better than predicting no change. There were too few cases to judge dielectric constant κ. No formation energy or thermal conductivity was compared. The check didn't have the cap on the spectrum, or our DFT code's relaxation, spectra and levels, so the errors with those are untested.", "properties": {"density": {"bar": "met", "least_change_taken_as_resolved": "10%"}, "Young's modulus": {"bar": "missed, with an error in a change of 20%, against a bar of 13% and 44% for predicting no change", "least_change_taken_as_resolved": "22%"}, "refractive index": {"bar": "missed, with an error in a change of 11%, against a bar of 3.5% and 22% for predicting no change", "least_change_taken_as_resolved": "13%"}, "mean bond length": {"bar": "missed, with an error in a change of 2.7% among films, against a bar of 2% and 22% for predicting no change", "least_change_taken_as_resolved": "4%"}, "mean coordination number": {"bar": "missed, with an error in a change of 13% (15% among films), against a bar of 10% and 69% for predicting no change", "least_change_taken_as_resolved": "17%"}}, "failed": {"Tauc gap, between like materials": "an error in a change of 29%, against a bar of 9% and 24% for predicting no change"}}, "atoms_in_the_cell": {"Sb": 30, "Te": 70}, "density_g_per_cm3": 5.84, "youngs_modulus_gpa": null, "mean_coordination": 2.4, "mean_bond_length_angstrom": 2.866, "formation_energy_ev_per_atom": 0.025, "refractive_index": 4.852, "tauc_gap_ev": 0.718, "bulk_modulus_gpa": null, "shear_modulus_gpa": null, "hse06_gap_between_levels_at_gamma_ev": 0.884, "failures": ["It gave no response to a field. As VASP had left it, its Born charges missed their sum rule by over 0.1 e an atom, as a stalled run's can, and it is left out."], "structure_from_the_learned_potential": {"cubic_cell_side_angstrom": 15.053, "positions_angstrom": {"Sb": [[8.621, 10.425, 2.392], [8.584, 14.537, 4.295], [5.158, 6.551, 9.084], [3.202, 1.404, 0.615], [8.272, 1.334, 9.045], [7.572, 10.277, 6.741], [9.597, 14.003, 0.455], [6.397, 9.981, 10.93], [13.173, 1.831, 4.752], [3.758, 5.6, 2.489], [9.596, 7.841, 9.511], [2.521, 4.103, 10.132], [5.11, 14.117, 7.74], [7.753, 14.565, 11.439], [13.425, 8.782, 10.919], [3.781, 3.748, 6.188], [14.215, 2.219, 8.67], [10.603, 8.164, 5.084], [1.784, 13.119, 2.4], [13.352, 12.823, 9.509], [11.121, 11.7, 12.981], [4.655, 12.134, 13.722], [15.05, 10.105, 7.291], [3.889, 8.034, 5.529], [2.59, 8.919, 0.642], [5.852, 5.271, 14.361], [13.31, 8.605, 14.924], [11.487, 0.859, 12.102], [5.041, 0.759, 11.76], [1.892, 11.1, 10.737]], "Te": [[11.112, 11.198, 1.273], [1.196, 8.591, 9.377], [5.459, 0.125, 14.588], [12.39, 10.331, 8.246], [13.215, 9.132, 3.708], [8.588, 3.454, 4.908], [5.576, 5.867, 4.89], [5.316, 1.691, 8.776], [14.274, 11.367, 12.003], [11.892, 14.02, 6.943], [10.357, 0.913, 2.512], [5.423, 7.635, 1.195], [9.208, 7.622, 2.744], [1.956, 7.885, 3.423], [13.674, 6.294, 8.597], [9.871, 11.092, 5.197], [8.625, 5.564, 14.529], [3.428, 6.523, 11.329], [0.3, 4.065, 0.738], [2.449, 5.901, 7.405], [3.919, 11.442, 1.366], [12.0, 3.487, 13.748], [3.725, 9.532, 12.777], [2.076, 3.321, 3.932], [11.536, 4.68, 11.299], [12.384, 14.315, 14.227], [7.414, 9.693, 14.809], [2.688, 2.626, 12.606], [8.157, 7.478, 6.896], [8.238, 4.06, 7.642], [14.614, 4.254, 4.864], [5.887, 3.508, 11.746], [2.161, 11.852, 4.998], [1.953, 1.711, 7.713], [4.926, 12.04, 5.141], [7.231, 13.311, 2.181], [14.816, 7.27, 12.991], [1.093, 14.496, 14.732], [3.706, 0.015, 3.07], [5.835, 9.65, 4.024], [11.404, 5.073, 4.877], [11.231, 1.457, 8.053], [13.027, 13.504, 2.614], [14.726, 0.165, 6.569], [2.306, 5.733, 14.923], [14.394, 0.498, 10.896], [8.875, 10.608, 9.343], [7.841, 13.681, 7.595], [10.618, 13.416, 10.66], [9.05, 3.478, 1.418], [14.658, 0.782, 2.587], [14.865, 2.662, 13.341], [4.824, 12.664, 10.207], [13.837, 12.133, 4.867], [13.889, 6.86, 2.069], [4.871, 9.34, 8.611], [1.094, 12.775, 8.483], [7.329, 7.164, 11.143], [11.123, 4.992, 8.05], [6.578, 1.492, 4.656], [14.254, 7.609, 5.935], [0.156, 10.575, 0.587], [8.809, 1.111, 13.528], [5.559, 3.411, 1.422], [10.816, 8.801, 12.255], [14.751, 4.577, 10.675], [2.52, 13.638, 12.529], [11.538, 4.709, 1.991], [8.671, 3.644, 11.085], [8.245, 11.998, 13.378]]}}, "structure_relaxed_by_dft": {"cubic_cell_side_angstrom": 15.295, "positions_angstrom": {"Sb": [[8.918, 10.507, 2.136], [8.735, 14.867, 4.345], [5.58, 6.591, 9.319], [2.867, 0.932, 1.171], [7.877, 1.262, 9.511], [7.901, 10.259, 6.858], [9.93, 14.558, 0.452], [6.303, 10.422, 10.858], [13.296, 1.868, 4.763], [3.901, 5.571, 2.427], [9.744, 8.111, 9.853], [2.613, 4.139, 9.999], [5.104, 14.322, 7.516], [7.893, 14.478, 12.124], [13.38, 8.951, 11.249], [3.868, 3.688, 6.063], [13.778, 2.256, 8.719], [11.261, 8.482, 5.344], [1.952, 12.334, 3.329], [13.256, 12.993, 9.507], [11.135, 11.86, 13.394], [4.694, 12.435, 13.706], [0.195, 10.426, 7.239], [4.108, 8.301, 5.352], [3.33, 9.041, 0.554], [4.996, 4.614, 14.04], [13.946, 8.892, 15.105], [11.389, 1.095, 12.264], [4.547, 0.773, 12.451], [1.69, 11.374, 10.846]], "Te": [[11.407, 11.393, 1.059], [1.272, 8.928, 9.38], [5.257, 0.001, 15.178], [12.787, 10.564, 7.999], [13.669, 9.282, 3.694], [8.442, 3.058, 5.313], [5.698, 5.942, 4.836], [5.053, 1.405, 9.048], [14.202, 11.475, 12.245], [12.091, 14.203, 7.007], [10.288, 1.175, 2.566], [6.674, 7.11, 1.173], [9.657, 7.561, 3.153], [2.299, 8.441, 3.174], [14.206, 6.413, 8.757], [10.103, 11.128, 5.098], [8.011, 5.618, 14.285], [3.627, 6.47, 11.353], [0.186, 4.369, 0.775], [2.86, 5.819, 7.642], [4.337, 11.709, 1.064], [12.171, 3.694, 14.07], [4.011, 9.826, 12.575], [2.126, 3.74, 3.877], [11.674, 5.4, 11.934], [12.484, 14.888, 14.413], [7.434, 9.403, 15.076], [2.727, 2.794, 13.19], [8.697, 7.542, 7.134], [8.25, 3.739, 7.989], [14.33, 4.472, 5.001], [6.2, 3.083, 11.873], [3.069, 11.549, 5.843], [2.138, 1.728, 7.527], [5.554, 12.22, 4.524], [7.576, 13.252, 2.309], [14.871, 7.265, 13.028], [1.06, 14.183, 0.17], [3.22, 14.92, 3.69], [6.344, 9.504, 4.113], [11.652, 5.113, 5.593], [11.215, 1.375, 7.853], [13.488, 13.967, 2.525], [14.989, 0.456, 6.709], [2.218, 6.004, 15.137], [14.097, 0.653, 11.069], [9.309, 10.827, 9.393], [7.897, 14.168, 7.892], [10.373, 14.005, 10.909], [8.988, 3.896, 0.984], [14.733, 1.189, 2.461], [14.832, 2.87, 13.749], [4.399, 12.697, 9.8], [14.737, 12.777, 4.654], [14.14, 7.02, 1.969], [5.14, 9.304, 8.535], [0.706, 13.218, 8.837], [7.382, 7.675, 11.417], [11.756, 5.032, 8.415], [6.428, 1.254, 4.6], [15.0, 7.935, 5.779], [0.928, 10.466, 0.219], [8.708, 1.179, 13.975], [5.34, 3.334, 1.296], [10.917, 9.051, 12.799], [15.188, 4.705, 10.719], [2.235, 13.829, 13.007], [11.104, 5.639, 1.607], [9.118, 4.19, 11.726], [8.261, 12.202, 13.81]]}}, "structure_as_vasp_had_left_it": {"cubic_cell_side_angstrom": 15.298, "positions_angstrom": {"Sb": [[8.95, 10.548, 2.192], [8.804, 15.004, 4.407], [5.609, 6.57, 9.305], [2.928, 1.015, 1.161], [7.913, 1.219, 9.542], [7.852, 10.22, 6.832], [9.967, 14.588, 0.511], [6.301, 10.396, 10.888], [13.307, 1.889, 4.749], [3.89, 5.563, 2.43], [9.759, 8.124, 9.833], [2.62, 4.11, 9.983], [5.133, 14.298, 7.491], [7.926, 14.446, 12.161], [13.425, 8.962, 11.197], [3.864, 3.66, 6.06], [13.788, 2.259, 8.718], [11.255, 8.458, 5.355], [1.919, 12.478, 3.159], [13.294, 13.021, 9.509], [11.229, 11.918, 13.388], [4.696, 12.379, 13.772], [0.186, 10.437, 7.231], [4.101, 8.305, 5.345], [3.283, 8.999, 0.566], [4.966, 4.555, 14.051], [13.918, 8.905, 15.077], [11.393, 1.095, 12.242], [4.518, 0.704, 12.445], [1.724, 11.385, 10.84]], "Te": [[11.462, 11.358, 1.116], [1.262, 8.933, 9.382], [5.275, 15.272, 15.171], [12.779, 10.586, 8.006], [13.631, 9.312, 3.686], [8.441, 3.128, 5.4], [5.696, 5.951, 4.836], [5.091, 1.391, 9.028], [14.238, 11.495, 12.222], [12.132, 14.214, 6.981], [10.301, 1.313, 2.573], [6.653, 7.172, 1.163], [9.603, 7.564, 3.172], [2.263, 8.33, 3.183], [14.219, 6.419, 8.742], [10.087, 11.115, 5.083], [7.935, 5.643, 14.309], [3.663, 6.431, 11.358], [0.111, 4.379, 0.786], [2.862, 5.803, 7.64], [4.36, 11.644, 1.151], [12.136, 3.698, 14.005], [3.978, 9.794, 12.584], [2.111, 3.719, 3.866], [11.641, 5.393, 11.844], [12.507, 14.908, 14.401], [7.413, 9.465, 15.045], [2.693, 2.726, 13.196], [8.688, 7.508, 7.114], [8.309, 3.755, 8.114], [14.374, 4.49, 4.977], [6.184, 3.024, 11.901], [3.003, 11.562, 5.702], [2.152, 1.718, 7.537], [5.547, 12.241, 4.571], [7.657, 13.318, 2.402], [14.884, 7.272, 13.015], [1.07, 14.204, 0.255], [3.288, 14.979, 3.676], [6.314, 9.513, 4.062], [11.67, 5.112, 5.571], [11.213, 1.358, 7.867], [13.371, 13.967, 2.537], [14.989, 0.447, 6.697], [2.196, 5.96, 15.149], [14.12, 0.658, 11.078], [9.262, 10.834, 9.355], [7.929, 14.146, 7.876], [10.415, 13.927, 10.936], [8.934, 3.91, 1.01], [14.706, 1.162, 2.431], [14.803, 2.864, 13.738], [4.428, 12.678, 9.786], [14.716, 12.793, 4.618], [14.098, 7.038, 1.957], [5.134, 9.299, 8.552], [0.745, 13.23, 8.813], [7.406, 7.646, 11.407], [11.768, 5.02, 8.404], [6.441, 1.304, 4.661], [14.961, 7.942, 5.779], [0.901, 10.477, 0.231], [8.736, 1.173, 13.993], [5.343, 3.28, 1.323], [10.933, 9.113, 12.717], [15.2, 4.703, 10.711], [2.238, 13.753, 13.081], [11.052, 5.679, 1.591], [9.077, 4.159, 11.704], [8.366, 12.261, 13.953]]}}, "notes_on_the_results": {"why_null": "Values of youngs_modulus_gpa, bulk_modulus_gpa and shear_modulus_gpa that aren't known to be sound are left out."}, "run_times": ["melt and quench on a learned NEP in LAMMPS, and an anneal on PET-MAD-S 1.6, 6 runs (100 atoms): 824 to 1,318 s each on 4 vCPUs (AMD EPYC).", "r²SCAN+rVV10 relaxation in our DFT code, 6 runs (100 atoms): 191 to 348 s each on 8 vCPUs (AMD EPYC, Intel Xeon).", "r²SCAN optical spectrum and HSE06 levels in our DFT code, 6 runs (100 atoms): 181 to 513 s each on 16 vCPUs (AMD EPYC, Intel Xeon)."]}